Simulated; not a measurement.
{"formula": "Ti5PtZn2", "space_group": "I4/mmm", "property": "magnetic ground state among collinear orders", "method": {"name": "r²SCAN", "program": "dft", "known_error": "On metals with no moment on V to Ni or in an f shell in our tests, it told rightly whether a magnet has a net moment or is an antiferromagnet in 4 of 7, gave moments to 7 of 18 that have no magnetic order, and made weak magnets' moments several times too large. Its competing phases and elements may have used any of our builds. Put on one zero, their energies agreed within 0.13 meV per atom in nine of ten, but about one magnetic run in fifty ended in another state."}, "notes": ["The moments are spins alone, and a site's is that within a sphere whose radius is about 0.4 of its atom's shortest bond.", "A label such as Ti2 counts that element's sites, in the structure's order.", "The values with spin–orbit coupling rest on a further run, with no atom moved and the spins started along c. All the others leave it out.", "r²SCAN can give a metal moments that are too large, or that the real one lacks, and can choose the wrong order."], "caution": "Some of these results are doubtful; see the notes after them.", "values": {"magnetic_order": "antiferromagnetic", "kind_of_order_is_decided_in_this_method": true, "net_moment_μB_per_formula_unit": 0.0, "site_moments_μB": {"Ti2": [0.73, -0.73]}, "with_spin_orbit": {"sizes_of_spin_moments_μB": {"Ti": {"from": 0.0, "to": 0.73}}}, "without_it_on_the_same_k_points": {"sizes_of_spin_moments_μB": {"Ti": {"from": 0.0, "to": 0.74}}}, "list_of_orders": [{"order": "the ground state's order (spins opposed in none of the Ti2–Ti2 pairs at 2.75 Å, all at 4.02 Å and all at 4.35 Å)", "energy_meV_per_magnetic_atom": -4.5}, {"order": "spins opposed in none of the Ti2–Ti2 pairs at 2.75 Å, none at 4.02 Å and all at 4.35 Å", "energy_meV_per_magnetic_atom": -3.0}, {"order": "parallel spins", "energy_meV_per_magnetic_atom": 0}, {"order": "spins opposed in none of the Ti2–Ti2 pairs at 2.75 Å, all at 4.02 Å and none at 4.35 Å", "energy_meV_per_magnetic_atom": 0.1}]}, "structure": {"cell": {"a": 3.876, "c": 16.814}, "sites": [["Ti", "2a", 0, 0, 0], ["Ti", "8g", 0, 0.5, 0.1302], ["Pt", "2b", 0, 0, 0.5], ["Zn", "4e", 0, 0, 0.2511]], "relaxed_in": "r²SCAN", "starting_structure": "a calculated one from the Alexandria database"}, "ground_state": {"method": "r²SCAN", "program": "dft", "energy_above_hull_meV_per_atom": 94}, "notes_on_the_results": {"notes": ["By their coarse meshes of k-points, the list's energies can be several meV off.", "Spins are parallel out to 3.88 Å, and opposed in all of the Ti2–Ti2 pairs at 4.03 Å and in all at 4.38 Å. The spins form alternating (001) layers, 4.0 to 4.4 Å apart.", "This is the lowest state found from 15 collinear starts. The list's distances and energies, per magnetic atom, are from rougher runs with fewer k-points, on the structure relaxed from parallel spins. With the two compared states relaxed and with the full k-points, this state lies 6.4 meV per magnetic atom below parallel spins. The list leaves out further states, from +11.2 up. The atoms that count as magnetic here are 4/5 of the Ti."]}}